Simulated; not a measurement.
{"formula": "LiBaAs", "space_group": "P-6m2", "property": "electric field gradients and quadrupole couplings", "method": {"name": "r²SCAN+rVV10", "program": "dft", "known_error": "In our tests on 74 crystals, 83 quadrupole couplings of various elements lay typically 10% from the measured ones, and within 25% four times in five, though small ones can be far off."}, "notes": ["The gradients are for atoms at rest. Vzz is the tensor's principal value of largest size. A coupling is the size of eQVzz/h, for the isotope's tabulated quadrupole moment Q (Stone, IAEA, INDC(NDS)-0833, 2021).", "The remaining notes are on the crystal's structure and ground state.", "A real form can lie above another if it is made at high pressure or temperature. DFT can also misrank two forms, as r²SCAN puts rutile above anatase, and hcp Co above bcc."], "caution": "The crystal's structure or ground state is in some doubt; see the notes after the results.", "values": {"sites": {"Li": {"Vzz_1e21_V_per_m2": 0.38, "asymmetry": 0.0, "isotope": "7Li", "quadrupole_coupling_size_MHz": 0.367, "highest_NQR_line_MHz": 0.183}, "Ba": {"Vzz_1e21_V_per_m2": -10.0, "asymmetry": 0.0, "isotope": "137Ba", "quadrupole_coupling_size_MHz": 57.3, "highest_NQR_line_MHz": 28.7}, "As": {"Vzz_1e21_V_per_m2": 2.11, "asymmetry": 0.0, "Vzz_axis": "along c", "isotope": "75As", "quadrupole_coupling_size_MHz": 15.8, "highest_NQR_line_MHz": 7.92}}}, "structure": {"cell": {"a": 4.506, "c": 4.571}, "sites": [["Li", "1a", 0, 0, 0], ["Ba", "1d", "1/3", "2/3", 0.5], ["As", "1e", "2/3", "1/3", 0]], "relaxed_in": "r²SCAN+rVV10", "starting_structure": "a calculated one from the Materials Project"}, "ground_state": {"method": "r²SCAN+rVV10", "program": "dft", "energy_above_hull_meV_per_atom": 44, "magnetic_order": "none"}, "notes_on_the_results": {"notes": ["By Löwdin's projections, As's p orbital along the axis of Vzz holds 1.38 electrons, and the two across it 1.45 each on average. These counts move charge from anions to cations, so they compare only between sites with like neighbours, and to about 0.03 electron. In our tests an imbalance of under 0.2 electron followed the gradient poorly.", "The remaining notes are on the crystal's structure and ground state.", "The crystal lies 44 meV per atom above another structure of this formula, one built by analogy with a form of LiBaP, in space group P6_3/mmc.", "At its size, the gap in r²SCAN+rVV10 is typically 20 to 40% too narrow, by our tests, and can be under half the real one."]}, "run_times": {"this_property": ["r²SCAN+rVV10 single point with electric field gradients (3 atoms, 8×8×8 k-mesh): 7 s on 4 vCPUs (AMD EPYC).", "r²SCAN+rVV10 single point (3 atoms, 8×8×8 k-mesh): 7 s on 4 vCPUs (AMD EPYC).", "Together these used 56 vCPU-seconds."]}}